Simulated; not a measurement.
{"step": "Rh(chd)* + O* → Rh(cyclo[CH2CHCHCHCHCH])* + OH*", "abbreviations": {"chd": "1,3-cyclohexadiene, C6H8"}, "face": "Rh(111)", "about": "Part of a network of reactions for the thermal atomic layer deposition of Rh on itself. The slab was cut from the crystal at rev-vdW-DF2's lattice (a = 3.811 Å), and is 6.6 Å thick, with its lowest 50% of atoms held. In rev-vdW-DF2's tests of this slab with Cl, CO and an adatom, a finer k-mesh than the energies' moved an energy of adsorption by up to 0.01 eV (0.6%), a wider cell (where the site was the same) by 0.04 eV (2.1%), and more held layers by 0.06 eV (3.0%), where the percentages are of those energies' mean size. The clean slab has no moment in rev-vdW-DF2, but r²SCAN+rVV10 has a magnetic state that is 3 meV an atom lower, which isn't used.", "method": "Plane-wave PAW DFT in our DFT code. rev-vdW-DF2 made the structures and vibrations, from starts that learned potentials proposed, and r²SCAN+rVV10, optB88-vdW and RPBE are single points on those structures. optB88-vdW is close kin to rev-vdW-DF2, so their agreement shows little, and RPBE has no dispersion, so it binds large fragments too weakly. A star marks what is adsorbed. Each fragment is alone in its cell on a clean face, where a film that grows is crowded and rough. Energies are electronic, with no zero-point energy unless they say so. The slab is Rh64, with its lowest 32 atoms held, in a cell of 1.01 nm² by 25 Å, with a dipole correction. Its k-mesh is 2×2 shifted for structures and 3×3 shifted for energies, which are extrapolated from a Gaussian smearing of 0.2 eV. Each energy had a search for lower electronic states. rev-vdW-DF2's also tested for a magnet, and the other methods have spin only where it found one. Wavenumbers are with the slab held still, so by the reduced mass the stretch of a bond to one of its atoms is too low, by up to about half where that atom is much the lighter. Reactants and products are each at their lowest found, and apart, from runs that aren't among those timed here. Atoms count as bonded within 1.22 times the sum of their covalent radii plus 0.1 Å, and hollows of different stacking aren't told apart.", "search": "The learned potential PET-MAD began 18 scans and 40 guesses with the bonds half made, and refined the lowest, which it also tried at 24 other places. Another learned potential climbed from 32 copies of the lowest tops. DFT tried 3 of the lowest paths, and a lower one may exist. Moves between sites and conformers are taken to be faster than the step. One calculator jumped between all these structures, which is the likely cause of any warning on its trajectory's energy.", "known_errors": ["Against 15 barriers of small molecules on Ru, Rh, Ir and NiAl, derived from measurements (three are those of functionals that match molecular beams, one of them RPBE), the mean absolute error was 0.41 eV (46% of the mean size) in rev-vdW-DF2, 0.50 (55%) in r²SCAN+rVV10, 0.35 (39%) in optB88-vdW and 0.16 (18%) in RPBE. On average rev-vdW-DF2 put the 7 from the gas 0.56 eV (77%) too low, the 5 splittings on the surface 0.29 eV (31%) too low and the 3 recombinations 0.28 eV (22%) too high. In rev-vdW-DF2, 29 differences between them of over 0.2 eV (0.87 on average) were 58% off, and 86% had the right sign. So rev-vdW-DF2 missed our pass mark (0.2 eV and 25%, with differences under 50% off and 85% right in sign). RPBE met it. Trends between faces are barely tested. No measured case had a halogen, a precursor or a large ligand, or was on Mo or a silicide.", "In all 26 whole reactions that were checked against tabulated enthalpies (of metal halides, carbonyls and RuO₄), all four methods put the way from the gaseous precursor to the film too far uphill, by a mean 1.6 to 1.9 eV a molecule (47% to 57% of the mean size). Their spread doesn't show this error, and how it's shared among the steps is unknown.", "A random 162 steps were searched again on PET-MAD alone, about three times as hard and from another seed. In rev-vdW-DF2 its top was over 0.1 eV lower (about 14% of a typical barrier) in 24, and that much higher in 11. Only 10 of the lower ones were converged saddles that lead to the products, and those were at most 0.5 eV lower.", "As a test of the program alone, VASP made r²SCAN+rVV10 single points on the same structures for 1099 steps of smaller fragments without spin. Its barriers differed from our DFT code's by a mean 0.004 eV (0.6% of their mean size), and by at most 0.03."], "outcome": "The top is a saddle that was converged on DFT's forces, with a negative curvature along its mode. DFT relaxations from its two sides gave the structures before and after it. Those could stop at 0.05 eV/Å, so either may be a shelf and no true minimum.", "top_above_the_reactants_eV": {"rev-vdW-DF2": 0.99, "r²SCAN+rVV10": 1.04, "optB88-vdW": 1.0, "RPBE": 1.21, "range": "0.22 eV, 21% of their mean size (0.05 eV without RPBE)"}, "reaction_energy_eV": {"rev-vdW-DF2": -0.16, "r²SCAN+rVV10": -0.36, "optB88-vdW": -0.08, "RPBE": 0.6, "range": "0.96 eV, 320% of their mean size (0.28 eV without RPBE)", "signs": "differ, but only by RPBE's"}, "rates": {"about": "By transition-state theory, at kT/h over the highest in free energy of the top and the two sides, with no tunnelling, diffusion or count of equivalent paths. Where two fragments meet, a constant is per site, and is to be multiplied by both coverages. The adsorbate's atoms vibrate harmonically on a rigid slab, with imaginary modes and those under 50 cm⁻¹ raised to that, which understates the entropy of what is loosely bound.", "°C": [200, 300, 400], "forward": {"rev-vdW-DF2_zero_point_change_to_the_top_eV": -0.18, "rev-vdW-DF2_prefactor_over_the_top_at_300_°C_per_s": "3.5e+12", "log10_rate_constant_per_s": {"rev-vdW-DF2": [3.9, 5.5, 6.6], "r²SCAN+rVV10": [3.3, 5.0, 6.2], "optB88-vdW": [3.8, 5.4, 6.5], "RPBE": [1.5, 3.5, 4.9], "range": [2.4, 2.0, 1.7], "range_without_RPBE": [0.6, 0.5, 0.4]}}, "backward": {"rev-vdW-DF2_zero_point_change_to_the_top_eV": -0.08, "rev-vdW-DF2_prefactor_over_the_top_at_300_°C_per_s": "3.0e+13", "log10_rate_constant_per_s": {"rev-vdW-DF2": [2.1, 4.1, 5.5], "r²SCAN+rVV10": [-0.5, 1.9, 3.7], "optB88-vdW": [2.9, 4.7, 6.1], "RPBE": [7.8, 8.8, 9.5], "range": [8.3, 6.9, 5.8], "range_without_RPBE": [3.4, 2.8, 2.4]}}}, "in_rev-vdW-DF2": {"apart": {"Rh(chd)*": "Rh to 3 Rh", "O*": "O to 3 Rh", "Rh(cyclo[CH2CHCHCHCHCH])*": "Rh to 3 Rh; C to 1 Rh (×3)", "OH*": "O to 3 Rh"}, "along_the_path": {"before": {"eV_against_the_top_on_the_structures_mesh": -1.01, "parting_C11–H13_Å": 1.1, "forming_H13–O16_Å": 3.7, "bonded": "Rh to 3 Rh; O to 3 Rh"}, "top": {"eV_against_the_top_on_the_structures_mesh": 0.0, "parting_C11–H13_Å": 1.4, "forming_H13–O16_Å": 1.2, "bonded": "Rh to 3 Rh; O to 3 Rh"}, "after": {"eV_against_the_top_on_the_structures_mesh": -0.74, "parting_C11–H13_Å": 2.72, "forming_H13–O16_Å": 0.98, "bonded": "Rh to 4 Rh; O to 2 Rh"}}, "at_the_top": {"bonds_to_the_slab_Å": {"Rh1–Rh(s)": [2.51, 2.55, 2.59], "O16–Rh(s)": [2.04, 2.07, 2.19]}, "own_bonds_Å": {"Rh1–C2": 2.19, "Rh1–C4": 2.09, "C2–C4": 1.44, "Rh1–C6": 2.19, "C4–C6": 1.42, "C6–C8": 1.51, "C8–C11": 1.51, "C11–H13": 1.4, "C2–C14": 1.42, "C11–C14": 1.41, "H13–O16": 1.2}, "bader_charge_e": -0.36, "bader_charges_e": {"Rh1": 0.18, "C2": -0.09, "C4": -0.08, "C6": -0.07, "C8": 0.04, "C11": -0.13, "C14": -0.03, "O16": -0.89}, "work_function_eV": {"clean": 5.43, "with_it": 4.21}, "d_band_centre_of_the_bonded_atoms_when_clean_eV": -1.77, "largest_move_of_a_slab_atom_Å": 0.07, "wavenumbers_cm-1": "1356i 43 57 70 88 112 141 179 221 294 318 327 358 434 525 536 547 600 730 799 816 844 873 915 937 954 971 976 1067 1101 1128 1144 1160 1228 1281 1306 1371 1390 1414 1422 1486 2845 2866 2983 3049 3060 3083 3095", "structure_Å": "Rh1 0.00 0.00 2.00; C2 -0.50 -0.60 4.04; H3 -1.52 -0.35 4.35; C4 0.52 0.41 3.98; H5 0.32 1.44 4.30; C6 1.72 0.01 3.36; H7 2.47 0.78 3.13; C8 2.26 -1.39 3.55; H9 2.94 -1.64 2.71; H10 2.91 -1.40 4.45; C11 1.16 -2.43 3.66; H12 1.41 -3.37 4.17; H13 1.16 -3.15 2.46; C14 -0.16 -1.96 3.84; H15 -0.97 -2.70 3.90; O16 1.28 -3.76 1.43; Rh(s) 1.35 -0.78 -0.02; Rh(s) -0.04 1.58 0.05; Rh(s) -1.45 -0.82 0.02; Rh(s) 2.68 -3.12 0.05; Rh(s) 1.30 -5.48 0.06; Rh(s) -0.08 -3.11 0.04"}}, "run_times": ["a search for a fragment's poses with the learned potential PET-MAD (79 atoms): 431 s on 16 vCPUs (AMD EPYC).", "a search for a step's saddles with the learned potential PET-MAD (80 atoms): 1,985 s on 16 vCPUs (Intel Xeon).", "rev-vdW-DF2 search for a saddle and its ends in our DFT code, with the learned potential PET-MAD choosing the steps, 2 runs (80 atoms): 890 to 921 s each on 16 vCPUs (AMD EPYC).", "rev-vdW-DF2 relaxation of a slab in our DFT code (64 atoms): 27 s on 16 vCPUs (AMD EPYC).", "rev-vdW-DF2 single point on a slab in our DFT code, with a search for lower electronic states, 3 runs (64 to 80 atoms): 18 to 410 s each on 16 vCPUs (AMD EPYC).", "r²SCAN+rVV10 single point on a slab in our DFT code, with a search for lower electronic states, 2 runs (64 to 80 atoms): 101 to 168 s each on 16 vCPUs (AMD EPYC).", "optB88-vdW single point on a slab in our DFT code, with a search for lower electronic states, 2 runs (64 to 80 atoms): 40 to 44 s each on 16 vCPUs (AMD EPYC).", "RPBE single point on a slab in our DFT code, with a search for lower electronic states, 2 runs (64 to 80 atoms): 29 to 58 s each on 16 vCPUs (AMD EPYC).", "searches for saddles and their ends with a learned potential, and not DFT (80 atoms): 17 s on one shared H100.", "rev-vdW-DF2 force constants of an adsorbate by finite differences in our DFT code, 3 runs (80 atoms): 475 to 607 s each on 16 vCPUs (AMD EPYC)."]}